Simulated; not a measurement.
{"formula": "Cu3Ga3Te4Se2", "space_group": "C2", "property": "point defect", "of": {"defect": "Te vacancy", "site": ["Te", "4c", 0.1663, 0.2633, 0.1652]}, "method": {"name": "DD-RSH-CAM supercell at one k-point, with the atoms held where r²SCAN+rVV10 left them after a search in PBEsol, and corrected for its size", "program": "VASP 6.6.1, with our DFT code for the band gap and the permittivities, and pydefect 0.10.1 for the correction", "known_error": "Seven anion vacancies' levels were 0.2 eV from measured ones on average."}, "notes": ["Charges from +2 to −2 were calculated, in a supercell of 96 atoms whose images lie 11.7 Å apart. There, at one mean-value k-point, away from Γ, VASP relaxed 14 defect structures with PBEsol, and then, with r²SCAN+rVV10, the best at each charge that the defect held. A relaxation stops, often at its first step in the second functional, once it is predicted to gain under 4 meV more in the first or 8 meV in the second, and that gain is counted. One that runs out of steps may have up to 50 meV left. The size correction (after Kumagai and Oba) uses a static permittivity of 12.6 to 13.5 by axis. Of three sites it is on the one that is lowest at a charge of +2, by 0.25 and 0.26 eV in PBEsol. Its other charges were started only there, and on another site its levels may differ. Of the four sites that Te has, only three were calculated.", "Only the nearest neighbours are listed, so longer bonds may be left out.", "The remaining notes are on the crystal's structure and ground state.", "r²SCAN+rVV10 puts Cu's and Ag's filled d levels too high, so such a compound's gap is typically 0.6 to 1.1 eV too narrow, and can close.", "With spin–orbit coupling a gap in r²SCAN+rVV10 is usually too narrow, so it needn't be nearer the real one than the gap without."], "caution": "Some of these results are doubtful; see the notes after them.", "values": {"host_band_gap_eV": 1.67, "stable_charges": [0, -2], "further_charges_may_be_stable": true, "transition_levels": [{"charges": "0/-2", "above_valence_band_eV": 1.13, "below_conduction_band_eV": 0.54}]}, "structure": {"cell": {"a": 35.382, "b": 5.875, "c": 5.86, "beta": 99.27}, "sites": [["Cu", "4c", 0.0363, 0, 0.2854], ["Cu", "4c", 0.1253, 0.5145, 0.3844], ["Cu", "4c", 0.2057, 0.5201, 0.9399], ["Ga", "4c", 0.0385, 0.498, 0.7887], ["Ga", "4c", 0.1246, 0.9961, 0.865], ["Ga", "4c", 0.2066, 0.9907, 0.4686], ["Te", "4c", 0.0812, 0.2501, 0.5629], ["Te", "4c", 0.0811, 0.7529, 0.0913], ["Te", "4c", 0.1663, 0.2633, 0.1652], ["Te", "4c", 0.2499, 0.2538, 0.7637], ["Se", "2a", 0, 0.2501, 0], ["Se", "2b", 0, 0.7478, 0.5], ["Se", "4c", 0.1649, 0.7494, 0.6637]], "relaxed_in": "r²SCAN+rVV10", "starting_structure": "a calculated one from the Materials Project"}, "ground_state": {"method": "r²SCAN+rVV10", "program": "our DFT code", "energy_above_hull_meV_per_atom": 17, "magnetic_order": "none"}, "notes_on_the_results": {"notes": ["VASP then ran DD-RSH-CAM on three of the defect's structures and on the perfect cell, with the atoms held. Those are the states that were stable in r²SCAN or might become so, and the hybrid hasn't tested any other charge. The valence-band top is the perfect cell's highest level, moved by r²SCAN's step from its k-point to the true top, and the gap of 1.7 eV is DD-RSH-CAM's by our DFT code. These values leave out spin–orbit coupling, which narrows the ground state's gap by 0.13 eV. DD-RSH-CAM's share of exact exchange falls from 100% at short range to 9% at long range, which is the inverse of the crystal's electronic permittivity, and is half way between at 0.4 Å. In our tests DD-RSH-CAM gives Cu₂O its measured gap, but makes those of CuCl, CuBr and CuI 0.5 to 0.8 eV too wide.", "As the Fermi level rises through the gap, the defect's charge seems to go from 0 to −2. (0/−2) lies 1.13 eV above the valence-band top and 0.54 eV below the conduction-band bottom. It takes more than one electron at once (negative U), and there the charge −1 lies 0.11 eV higher. No positive state was found to be stable in the gap.", "Counting from the valence-band top, the study from r²SCAN+rVV10's energies, in HSE06's gap of 1.3 eV, has (0/−2) at 0.88 eV. That puts (0/−2) 0.43 eV below HSE06's conduction-band bottom.", "At a charge of 0, its 2 nearest Cu (at first 2.56 Å away) move about 0.5 Å outwards, and its 2 nearest Ga (at first 2.63 Å away) move about 0.55 Å inwards. At a charge of −2, one Cu atom nearby moves 1.1 Å towards the site, and then has 2 Ga at 2.48 to 2.93 Å, 1 Cu at 2.56 Å, 2 Te at 2.75 to 2.85 Å and 1 Se at 2.86 Å, while one other Cu atom moves 1.1 Å towards the site.", "The study in r²SCAN has these doubts, which the hybrid hasn't tested. A separate search, for the crystal's doping limits, found this defect lower, with a formation energy at the valence-band top of 2.74 eV at a charge of −1 and 3.72 eV at −2, though perhaps on another site. So a stable charge or a level may be missing or wrong here.", "The remaining notes are on the crystal's structure and ground state.", "The ground state's band edges weren't searched for again with spin–orbit coupling, so its gap with that may be too wide."]}, "run_times": {"this_property": ["Our DFT code, r²SCAN DFPT permittivity and Born charges with their ground state (24 atoms, 80 k-points, further k-points of its own for the field's response): 5.4 min on 16 vCPUs (AMD EPYC).", "Our DFT code, RPA@r²SCAN dielectric matrix at one q-point with its ground state (24 atoms, 4 k-points, 2,507 empty bands, 100 eV screening cutoff): 5.2 min on 16 vCPUs (Intel Xeon).", "Our DFT code, DD-RSH-CAM single point (24 atoms, 25 k-points): 5.4 min on 32 vCPUs (Intel Xeon).", "Our DFT code, DD-RSH-CAM's screened stand-in single point with band energies (24 atoms, 25 k-points, bands at 1 k-point): 6.2 min on 32 vCPUs (Intel Xeon).", "Our DFT code, r²SCAN single point (24 atoms, 20 k-points): 29 s on 4 vCPUs (AMD EPYC 9R45).", "Our DFT code, r²SCAN single point (24 atoms, 80 k-points): 26 s on 16 vCPUs (AMD EPYC).", "Our DFT code, r²SCAN single point with band energies, 3 runs (24 atoms): from 54 s (35 k-points, bands at 4 k-points) to 5.1 min (42 k-points, bands at 62 k-points) on 4 vCPUs (Intel Xeon), summing to 7.1 min.", "Our DFT code, HSE06 single point with band energies (24 atoms, 25 k-points, bands at 1 k-point): 7.7 min on 32 vCPUs (Intel Xeon).", "Our DFT code, r²SCAN DFPT Γ-point phonons, permittivity and Born charges with their ground state (24 atoms, 80 k-points, further k-points of its own for the field's response): 12 min on 16 vCPUs (AMD EPYC).", "pydefect, finite-size charge corrections, 15 runs: 2 to 4 s each on 4 vCPUs, summing to 38 s.", "Its runs, timed or not, include those on the perfect crystal, and the semilocal search for the defect's structures."]}}